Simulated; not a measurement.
{"fragment": "SiH3", "formula": "SiH3", "face": "TaSi₂(10-12)", "about": "Part of a network of reactions for the thermal atomic layer deposition of TaSi2 on itself. The slab was cut from the crystal at rev-vdW-DF2's lattice (a = 4.800, c = 6.586 Å), and is 7.6 Å thick, with its lowest 52% of atoms held and Si outermost. In rev-vdW-DF2 it had the lowest surface energy of 24 endings of 6 low-index faces that aren't polar, each in its smallest cell, at chemical potentials midway between those of the film's equilibria with its two neighbouring solids. In rev-vdW-DF2's tests of this slab with Cl, CO and an adatom, a finer k-mesh than the energies' moved an energy of adsorption by up to 0.009 eV (0.6%), a wider cell (where the site was the same) by 0.01 eV (0.7%), and more held layers by 0.06 eV (3.8%), where the percentages are of those energies' mean size.", "method": "Plane-wave PAW DFT. rev-vdW-DF2 made the structures and vibrations, from starts that learned potentials proposed, and r²SCAN+rVV10, optB88-vdW and RPBE are single points on those structures. optB88-vdW is close kin to rev-vdW-DF2, so their agreement shows little, and RPBE has no dispersion, so it binds large fragments too weakly. A star marks what is adsorbed. Each fragment is alone in its cell on a clean face, where a film that grows is crowded and rough. Energies are electronic, with no zero-point energy unless they say so. The slab is Ta27Si60, with its lowest 45 atoms held, in a cell of 1.53 nm² by 22.5 Å, with a dipole correction. Its k-mesh is 2×2 shifted for structures and 3×3 shifted for energies, which are extrapolated from a Gaussian smearing of 0.2 eV. Each energy had a search for lower electronic states. rev-vdW-DF2's also tested for a magnet, and the other methods have spin only where it found one. Free molecules and solids were relaxed in rev-vdW-DF2 too, in cells and meshes of their own, and each method has one cutoff for them and the slab. Atoms count as bonded within 1.22 times the sum of their covalent radii plus 0.1 Å, and hollows of different stacking aren't told apart. Wavenumbers are with the slab held still, so by the reduced mass the stretch of a bond to one of its atoms is too low, by up to about half where that atom is much the lighter.", "search": "The learned potential PET-MAD relaxed 32 starts, which were made by docking it at random sites. It then tried 16 changes to the lowest. Another learned potential relaxed 96 more starts. DFT relaxed 3 of the proposed structures.", "known_errors": ["Against 9 binding energies of H, O and small molecules on Ru, Rh and Ir, derived from measurements, the mean absolute error was 0.33 eV (29% of the mean size) in rev-vdW-DF2, 0.49 (43%) in r²SCAN+rVV10, 0.33 (29%) in optB88-vdW and 0.29 (25%) in RPBE. In rev-vdW-DF2, all of them were too strong. RPBE's error is mostly that of NH₃ and two alkanes, which it binds too weakly or not at all. In rev-vdW-DF2, 7 differences between them of over 0.2 eV (0.61 on average) were 25% off, and 100% had the right sign. So rev-vdW-DF2 missed our pass mark (0.2 eV and 25%, with differences under 50% off and 85% right in sign). Trends between faces are barely tested. No measured case had a halogen, a precursor or a large ligand, or was on Mo or a compound.", "A random 75 early fragments were searched again, about three times as hard and from another seed. In rev-vdW-DF2 that found a state over 0.1 eV lower (3% of a mean formation energy) in 6 of them, by at most 0.8 eV. The larger ones among them had had about 50 to 65 starts on PET-MAD, where later ones have 112."], "formation_energy_eV": {"reaction": "SiH4(g) → SiH3* + 0.5 H2(g)", "rev-vdW-DF2": -0.89, "r²SCAN+rVV10": -0.98, "optB88-vdW": -0.83, "RPBE": -0.37, "range": "0.61 eV, 79% of their mean size (0.15 eV without RPBE)", "signs": "agree"}, "in_rev-vdW-DF2": {"bonded": "Si to 1 Si and 1 Ta; H to 1 Ta", "bonds_to_the_slab_Å": {"Si1–Si(s)": [2.32], "Si1–Ta(s)": [2.86], "H3–Ta(s)": [2.0]}, "own_bonds_Å": {"Si1–H2": 1.49, "Si1–H3": 1.6, "Si1–H4": 1.5}, "bader_charge_e": -0.19, "bader_charges_e": {"Si1": 1.72, "H2": -0.63, "H3": -0.65, "H4": -0.63}, "work_function_eV": {"clean": 4.94, "with_it": 4.78}, "d_band_centre_of_the_bonded_atoms_when_clean_eV": 0.61, "largest_move_of_a_slab_atom_Å": 0.16, "wavenumbers_cm-1": "116 163 302 417 439 570 723 869 1205 1514 2129 2159", "poses_and_their_eV_above_it_on_the_structures_mesh": [["Si to 1 Si and 1 Ta; H to 1 Ta", 0.0], ["Si to 2 Si and 2 Ta; H to 1 Ta (×2)", 0.06], ["Si to 1 Si and 1 Ta; H to 1 Ta", 0.11]], "structure_Å": "Si1 0.00 0.00 1.37; H2 0.99 -0.41 2.40; H3 -0.53 -1.39 0.78; H4 -1.26 0.51 1.99; Ta(s) -0.06 -1.34 -1.16; Si(s) 0.84 1.28 -0.37"}, "run_times": ["a search for a fragment's poses with the learned potential PET-MAD (91 atoms): 136 s on 16 vCPUs (AMD EPYC).", "relaxations with a learned potential, and not DFT (91 atoms): 13 s on one shared H100.", "rev-vdW-DF2 relaxation of a slab, 4 runs (87 to 91 atoms): 36 to 90 s each on 16 vCPUs (AMD EPYC).", "rev-vdW-DF2 single point on a slab, with a search for lower electronic states, 4 runs (87 to 91 atoms): 24 to 279 s each on 16 vCPUs (AMD EPYC).", "r²SCAN+rVV10 single point on a slab, with a search for lower electronic states, 2 runs (87 to 91 atoms): 109 to 165 s each on 16 vCPUs (AMD EPYC).", "optB88-vdW single point on a slab, with a search for lower electronic states, 2 runs (87 to 91 atoms): 45 to 66 s each on 16 vCPUs (AMD EPYC).", "RPBE single point on a slab, with a search for lower electronic states, 2 runs (87 to 91 atoms): 39 to 51 s each on 16 vCPUs (AMD EPYC).", "rev-vdW-DF2 force constants of an adsorbate by finite differences in the DFT code (91 atoms): 300 s on 16 vCPUs (AMD EPYC)."]}